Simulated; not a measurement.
{"formula": "Na2BePH", "space_group": "P2_1/m", "property": "Bader charges", "method": {"name": "r²SCAN, with Bader's analysis of the density", "program": "our DFT code", "known_error": "In our tests on over 100 crystals, our DFT code's and VASP's mean charges of an element differed by 0.01 e in the median, and by about 0.3 e at most, in perchlorates, where our DFT code's match a calculation with all the electrons."}, "notes": ["A Bader charge is not an oxidation state: in a salt it's usually smaller, and in an alloy it also counts how the atoms share the space.", "Our own script averages the atoms' charges, and gives any maximum of the density on a bond between two like atoms of a non-metal or metalloid to those atoms.", "The remaining notes are on the crystal's structure and ground state.", "The gap in r²SCAN is typically 20 to 30% too narrow, by our tests."], "values": {"mean_charges_e": {"Na": 0.83, "Be": 1.58, "P": -2.35, "H": -0.89}, "mean_basin_volumes_Å3": {"Na": 9.8, "Be": 2.8, "P": 43.5, "H": 16.1}}, "structure": {"cell": {"a": 5.847, "b": 3.672, "c": 8.123, "beta": 109.74}, "sites": [["Na", "2e", 0.1817, 0.25, 0.4077], ["Na", "2e", 0.2246, 0.25, 0.9515], ["Be", "2e", 0.5483, 0.25, 0.7575], ["P", "2e", 0.6374, 0.25, 0.2861], ["H", "2e", 0.8142, 0.25, 0.8342]], "relaxed_in": "r²SCAN", "starting_structure": "a calculated one from the Alexandria database"}, "ground_state": {"method": "r²SCAN", "program": "our DFT code", "energy_above_hull_meV_per_atom": 32, "magnetic_order": "none"}, "run_times": {"this_property": ["Our DFT code, r²SCAN single point with Bader charges (10 atoms, 240 k-points): 28 s on 4 vCPUs (Intel Xeon)."]}}